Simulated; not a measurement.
{"formula": "Mn3As", "space_group": "Cmcm", "property": "Raman spectrum", "method": {"name": "harmonic modes at Γ, from force constants by displacements in r²SCAN", "program": "The DFT code, with our own scripts for the modes and their symmetries", "known_error": "In our tests on 8 metals, half of 23 measured Raman lines were met within 2.1%, but three were 13 to 15% off."}, "notes": ["Only a few kinds of bond are examined in naming a mode's motion, so it may also stretch others.", "The lines' areas aren't calculated.", "Scattering by magnons is left out.", "The k-points can move a metal's low modes far: in our tests a denser mesh raised one by half in one metal, and made a large imaginary one real in another.", "The remaining notes are on the crystal's structure and ground state.", "r²SCAN can give a metal moments that are too large, or that the real one lacks, and can choose the wrong order.", "r²SCAN's large moments on Mn made several metals' volumes over 5% too large in our tests."], "caution": "Some of these results are doubtful; see the notes after them.", "values": {"lines_allowed_by_symmetry": 12, "strongest_line_cm-1": null, "strongest_line_percent_of_area": null, "strongest_line_efficiency_1e-9_per_cm_per_sr": null, "total_efficiency_1e-9_per_cm_per_sr": null, "lines": [{"frequency_cm-1": 82, "symmetry": "B1g", "kinetic_energy_and_motion": "Mn 64%, As 36%"}, {"frequency_cm-1": 83, "symmetry": "B3g", "kinetic_energy_and_motion": "Mn 62%, As 38%"}, {"frequency_cm-1": 146, "symmetry": "Ag", "kinetic_energy_and_motion": "Mn 62%, As 38%"}, {"frequency_cm-1": 148, "symmetry": "B1g", "kinetic_energy_and_motion": "Mn 77%, As 23%; stretches Mn–As"}, {"frequency_cm-1": 149, "symmetry": "B3g", "kinetic_energy_and_motion": "Mn 79%, As 21%; stretches Mn–As"}, {"frequency_cm-1": 170, "symmetry": "Ag", "kinetic_energy_and_motion": "Mn 99%"}, {"frequency_cm-1": 184, "symmetry": "Ag", "kinetic_energy_and_motion": "Mn 71%, As 29%"}, {"frequency_cm-1": 191, "symmetry": "B3g", "kinetic_energy_and_motion": "Mn 63%, As 37%; stretches Mn–As"}, {"frequency_cm-1": 194, "symmetry": "B1g", "kinetic_energy_and_motion": "Mn 65%, As 35%"}, {"frequency_cm-1": 252, "symmetry": "B1g", "kinetic_energy_and_motion": "Mn 94%"}, {"frequency_cm-1": 254, "symmetry": "Ag", "kinetic_energy_and_motion": "Mn 68%, As 32%; stretches Mn–As"}, {"frequency_cm-1": 265, "symmetry": "B3g", "kinetic_energy_and_motion": "Mn 96%"}], "optical_modes_by_where_symmetry_allows_them": {"Raman": "4Ag + 4B1g + 4B3g", "infrared": "3B1u + 3B2u + 3B3u"}}, "structure": {"cell": {"a": 3.846, "b": 16.517, "c": 3.85}, "sites": [["Mn", "4c", 0, 0.0562, 0.25], ["Mn", "4c", 0, 0.4448, 0.25], ["Mn", "4c", 0, 0.8148, 0.25], ["As", "4c", 0, 0.6613, 0.25]], "relaxed_in": "r²SCAN", "starting_structure": "a calculated one from the Materials Project"}, "ground_state": {"method": "r²SCAN", "program": "dft", "energy_above_hull_meV_per_atom": 0, "magnetic_order": "antiferromagnetic"}, "notes_on_the_results": {"notes": ["In r²SCAN the crystal has no gap, so any laser would be in resonance.", "A separate calculation of its harmonic spectrum, by frozen waves, found no imaginary mode at its own wavevectors."]}, "run_times": {"this_property": ["r²SCAN finite-difference Γ-point phonons with their ground state (8 atoms, 720 k-points, spin-polarised): 19 min on 16 vCPUs (AMD EPYC)."]}}